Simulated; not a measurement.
{"formula": "Sn3AsSCl", "space_group": "P2_1/m", "property": "Mössbauer parameters", "of": {"nucleus": "119Sn"}, "method": {"name": "r²SCAN+rVV10", "program": "dft", "known_error": "These runs use's own PAW data, which differ from the ground state's."}, "notes": ["The parameters are for atoms at rest. Velocities are for the γ ray of 23.87 keV. The splitting has the sign of eQVzz, for the excited level's tabulated quadrupole moment Q of −132 mb (Stone, IAEA, INDC(NDS)-0833, 2021). A site's number counts its element's sites in the structure's order.", "The isomer shift is against CaSnO₃ or SnO₂, from the density at the nucleus by a straight line that is fitted to the measured shifts of 27 sites. How well it ranks similar crystals hasn't been tested.", "Spin–orbit coupling is left out, which can move the gradients at and beside Sn. In our tests it moved some heavy elements' by next to nothing, and Bi's in Bi₂Se₃ by over half."], "caution": "The crystal's structure or ground state is in some doubt; see the notes after the results.", "values": {"sites": {"Sn1": {"isomer_shift_mm_per_s": 3.01, "quadrupole_splitting_mm_per_s": -1.88, "Vzz_1e21_V_per_m2": 22.2, "asymmetry": 0.35, "Vzz_axis": "towards a neighbouring S"}, "Sn2": {"isomer_shift_mm_per_s": 3.33, "quadrupole_splitting_mm_per_s": 2.23, "Vzz_1e21_V_per_m2": -26.8, "asymmetry": 0.13, "Vzz_axis": "towards a neighbouring As"}, "Sn3": {"isomer_shift_mm_per_s": 3.52, "quadrupole_splitting_mm_per_s": 0.92, "Vzz_1e21_V_per_m2": -10.5, "asymmetry": 0.59, "Vzz_axis": "along c"}}, "mean_isomer_shift_mm_per_s": 3.29}, "structure": {"cell": {"a": 8.516, "b": 4.156, "c": 8.958, "beta": 97.77}, "sites": [["Sn", "2e", 0.0175, 0.25, 0.3664], ["Sn", "2e", 0.2177, 0.25, 0.0107], ["Sn", "2e", 0.5645, 0.25, 0.6964], ["As", "2e", 0.9374, 0.25, 0.8273], ["S", "2e", 0.333, 0.25, 0.4563], ["Cl", "2e", 0.6865, 0.25, 0.1893]], "relaxed_in": "r²SCAN+rVV10", "starting_structure": "a calculated one from the Alexandria database"}, "ground_state": {"method": "r²SCAN+rVV10", "program": "dft", "energy_above_hull_meV_per_atom": 58, "magnetic_order": "none"}, "notes_on_the_results": {"notes": ["By Löwdin's projections in the DFT code, Sn1's valence shell holds 1.66 s and 1.98 p electrons, of which the p orbital along the axis of Vzz holds 0.52 electrons, and the two across it 0.73 each on average; Sn2's valence shell holds 1.78 s and 1.83 p electrons, of which the p orbital along the axis of Vzz holds 0.77 electrons, and the two across it 0.53 each on average; Sn3's valence shell holds 1.83 s and 1.68 p electrons, of which the p orbital along the axis of Vzz holds 0.64 electrons, and the two across it 0.52 each on average. These counts move charge from anions to cations, so they compare only between sites with like neighbours, and to about 0.03 electron. In our tests such counts followed large changes of a gradient, but not always those of about 10%. In a few test crystals an s electron was worth about +3.6 mm/s of shift, and a p electron −0.4.", "The remaining notes are on the crystal's structure and ground state.", "The ground state's bands, in r²SCAN+rVV10, touch or overlap only slightly, and that functional can close a real gap."]}, "run_times": {"this_property": ["r²SCAN+rVV10 single point with electric field gradients (12 atoms, 576 k-points): 34 s on 4 vCPUs (AMD EPYC).", "r²SCAN+rVV10 single point with electric field gradients on a coarser k-mesh as a check (12 atoms, 300 k-points): 74 s on 4 vCPUs (Intel Xeon).", "r²SCAN+rVV10 single point (12 atoms, 140 k-points): 20 s on 16 vCPUs (Intel Xeon).", "Together these used 13 vCPU-minutes."]}}